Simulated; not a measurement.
{"formula": "Mn3F10", "space_group": "P-1", "property": "magnetic ground state among collinear orders", "method": {"name": "r²SCAN+U (U = 1.7 eV on Mn)", "program": "dft", "known_error": "On oxides and halides with a U in our tests, it told rightly whether a magnet has a net moment or is an antiferromagnet in 158 of 184, missed measured ordered moments by 0.3 μB on average, and gave an order to 10 of 11 that really have none. Its competing phases and elements may have used any of our builds. Put on one zero, their energies agreed within 0.13 meV per atom in nine of ten, but about one magnetic run in fifty ended in another state."}, "notes": ["The moments are spins alone, and a site's is that within a sphere whose radius is about 0.4 of its atom's shortest bond.", "A label such as Mn1 counts that element's sites, in the structure's order.", "In our tests on five chlorides and bromides, the gap in r²SCAN with a U was up to 1.5 eV too narrow. We have tested no fluoride, whose gap may be several eV too narrow."], "caution": "Some of these results are doubtful; see the notes after them.", "structure": {"cell": {"a": 6.231, "b": 7.494, "c": 9.498, "alpha": 111.33, "beta": 108.66, "gamma": 92.2}, "sites": [["Mn", "2i", 0.0688, 0.4845, 0.662], ["Mn", "2i", 0.1933, 0.0288, 0.8817], ["Mn", "2i", 0.2547, 0.9845, 0.4941], ["F", "1a", 0, 0, 0], ["F", "1d", 0.5, 0, 0], ["F", "2i", 0.0081, 0.2057, 0.5456], ["F", "2i", 0.0945, 0.5471, 0.2318], ["F", "2i", 0.1142, 0.9648, 0.2867], ["F", "2i", 0.1149, 0.7472, 0.759], ["F", "2i", 0.1952, 0.507, 0.508], ["F", "2i", 0.2519, 0.2767, 0.9776], ["F", "2i", 0.3314, 0.0245, 0.7079], ["F", "2i", 0.3284, 0.4686, 0.7847], ["F", "2i", 0.5123, 0.8223, 0.4625]], "relaxed_in": "r²SCAN+U (U = 1.7 eV on Mn)", "starting_structure": "a calculated one from the Materials Project"}, "values": {"magnetic_order": "antiferromagnetic", "kind_of_order_is_decided_in_this_method": true, "net_moment_μB_per_formula_unit": 0.0, "site_moments_μB": {"Mn1": [2.35, -2.35], "Mn2": [3.11, -3.11], "Mn3": [3.3, -3.3], "F1": [0.05, -0.05], "F2": [0.05, -0.05], "F4": [0.07, -0.07], "F5": [0.03, -0.03], "F9": [0.03, -0.03], "F10": [0.08, -0.08], "F11": [0.06, -0.06]}, "list_of_orders": [{"order": "the ground state's order (spins opposed in all of the Mn1–Mn1 pairs at 3.01 Å, none of the Mn1–Mn3 pairs at 3.51 Å, all of the Mn1–Mn2 pairs at 3.76 Å, none of the Mn2–Mn2 pairs at 3.89 Å and none of the Mn1–Mn3 pairs at 3.89 Å)", "energy_meV_per_magnetic_atom": -2.7}, {"order": "parallel spins", "energy_meV_per_magnetic_atom": 0}, {"order": "spins opposed in all of the Mn1–Mn1 pairs at 3.01 Å, half of the Mn1–Mn3 pairs at 3.51 Å, half of the Mn1–Mn2 pairs at 3.76 Å, none of the Mn2–Mn2 pairs at 3.89 Å and half of the Mn1–Mn3 pairs at 3.89 Å", "energy_meV_per_magnetic_atom": 0.0}]}, "ground_state": {"method": "r²SCAN+U", "program": "dft", "energy_above_hull_meV_per_atom": 89}, "notes_on_the_results": {"notes": ["By their coarse meshes of k-points, the list's energies can be several meV off.", "Spins are opposed in all of the Mn1–Mn1 pairs at 3.02 Å and in none of the Mn3–Mn3 pairs at 3.02 Å. The pairs that F bridges at over 140° are Mn–F–Mn at 3.72 Å (143 to 145°) and 3.89 Å (180°), all parallel; and Mn–F–Mn at 3.76 Å (174°), all opposed.", "This is the lowest state found from 49 collinear starts. The list's distances and energies, per Mn, are from rougher runs with fewer k-points, on the structure relaxed from parallel spins. With the two compared states relaxed and with the full k-points, this state lies 3.1 meV per Mn below parallel spins. The list leaves out further states, from +1.7 up.", "The electrons with a U may settle in several states, and this is the lowest that a search found in this cell."]}}